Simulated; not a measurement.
{"formula": "BiAuSe2", "space_group": "R-3m", "property": "refractive index and optical absorption", "method": {"name": "r²SCAN+rVV10 by independent particles, moved to HSE06's gap, without excitons, local fields, phonons or spin–orbit coupling", "program": "dft", "known_error": "In our tests on 54 crystals with direct gaps over 1.2 eV, it missed the refractive index measured below the gap by 3% on average, while Abbe numbers were about a quarter too high, and absorption near the edge was often only half the measured."}, "notes": ["If p, d or f levels of Bi and Au form a band edge, spin–orbit coupling mixes them, which can shrink the spread between polarisations.", "The onsets share the error of HSE06's gap. In our tests on 56 compounds of Tl, Pb or Bi, HSE06 without spin–orbit coupling missed the measured gap by 0.5 eV on average, and was usually too wide.", "The remaining notes are on the crystal's structure and ground state.", "Without spin–orbit coupling, the gap in r²SCAN+rVV10 of a compound of Pb, Bi or Po can be far wider than the real one, as it is in PbTe and Bi₂Te₃.", "With spin–orbit coupling a gap in r²SCAN+rVV10 is usually too narrow, so it needn't be nearer the real one than the gap without."], "caution": "Some of these results are doubtful; see the notes after them.", "values": {"refractive_index_at_long_wavelengths": 3.16, "electronic_permittivity": 10.0, "refractive_index_at_589_nm": 3.95, "refractive_index_at_589_nm_by_polarisation": {"across c": 4.0, "along c": 3.86}, "birefringence_at_long_wavelengths": 0.213, "birefringence_at_589_nm": 0.144, "abbe_number": null, "onset_of_direct_absorption_at_1_per_μm_eV": 2.0, "onset_above_band_gap_eV": 0.75, "onset_of_direct_absorption_at_10_per_μm_eV": 2.43, "direct_absorption_at_589_nm_per_μm": 2.9, "efficiency_of_an_ideal_solar_cell_0.5_μm_thick_by_direct_absorption_percent": 12.3}, "structure": {"cell": {"a": 4.313, "c": 23.559}, "sites": [["Bi", "3a", 0, 0, 0], ["Au", "3b", 0, 0, 0.5], ["Se", "6c", 0, 0, 0.3988]], "relaxed_in": "r²SCAN+rVV10", "starting_structure": "a calculated one from the Alexandria database"}, "ground_state": {"method": "r²SCAN+rVV10", "program": "dft", "energy_above_hull_meV_per_atom": 152, "magnetic_order": "none"}, "notes_on_the_results": {"notes": ["Every transition is moved up by 0.44 eV, which makes the least direct gap 1.98 eV, as in HSE06. The band gap in HSE06 is 1.25 eV, and without phonons nothing is absorbed between the two.", "The transition across r²SCAN+rVV10's least direct gap, at Γ, is allowed: its Kane energy 2|p|²/m is 6.24 eV, as a mean over polarisations (9.4 across c and 0.00 along c). That is summed over the 2 transitions within about 0.03 eV of the lowest.", "Some polarisation reaches 1 per μm at 1.99 eV, and at 2.51 eV all of them do, a spread of 0.52 eV. By axis, it is first reached at 1.99 eV across c and 2.51 eV along c.", "Up to 9 eV, the mean ε₂, smoothed by 0.1 eV, has peaks of 19 at 3.2 eV, 19 at 3.9 eV and 4.1 at 7.7 eV.", "Light of 589 nm lies above the direct gap, so the index there is the real part of a complex one, which we haven't tested and which can change fast with the wavelength. The mean index rises by 0.9209 from 656 to 486 nm, for an Abbe number of 3.2, which doesn't count, since the crystal absorbs at or near those wavelengths.", "Sunlight (AM1.5G) offers 37.8 mA/cm² above the band gap of 1.25 eV, of which a film 500 nm thick on a mirror, with no reflection at its front, absorbs 14.4 by direct transitions. With only the radiative loss of a perfect absorber with that gap, a film's efficiency would be 12.3%. With so indirect a gap a real film also absorbs with a phonon's help, as silicon does, and could be far more efficient.", "Spin–orbit coupling, which is left out, narrows the least direct gap by 0.77 eV, and may move the onsets by as much. The absorption at 589 nm could then be much stronger. A solar cell's efficiency could be far from this one."]}, "run_times": {"this_property": ["HSE06 single point with band energies (4 atoms, 196 k-points, bands at 7 k-points): 23 s on 16 vCPUs (AMD EPYC).", "r²SCAN+rVV10 single point with independent-particle optics (4 atoms, 256 k-points, 56 bands, k·p interpolation between the k-points): 29 s on 4 vCPUs (AMD EPYC).", "r²SCAN+rVV10 single point with independent-particle optics (4 atoms, 256 k-points, 1 k-point for the optics, 9 empty bands): 13 s on 4 vCPUs (AMD EPYC).", "Together these used 8.9 vCPU-minutes."]}}